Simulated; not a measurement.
{"formula": "TlAmBr3", "space_group": "Cmcm", "property": "refractive index and optical absorption", "method": {"name": "r²SCAN+rVV10 by independent particles, moved to HSE06's gap, without excitons, local fields, phonons or spin–orbit coupling", "program": "dft", "known_error": "In our test on PbTe, whose gap spin–orbit coupling nearly closes, this method falsely made it a solar cell of 28% efficiency."}, "notes": ["Spin–orbit coupling, which is left out, may change the gap and this spectrum.", "The onsets share the error of HSE06's gap. We have no test on such magnets, and in our tests on four magnetic dioxides of actinides HSE06 missed the measured gap by 0.3 eV on average.", "Coordinates of k are in the reciprocal axes of the conventional cell.", "The remaining notes are on the crystal's structure and ground state.", "Nearly all the compounds of Am from which the hull is built are copies of like elements' compounds, so a missing competing phase is likelier than usual.", "A partly filled 5f shell has several states in r²SCAN, and a calculation can end in one that is up to 0.1 eV per atom above the lowest, with another gap and another ranking of the magnetic orders. In our tests against measurement, r²SCAN bound trivalent americium too weakly, by about 0.8 eV for each Am atom, and tetravalent by 0.4. So it can make americium divalent where it really isn't.", "The ground state's moments on americium are the spins alone, without the orbital moments that spin–orbit coupling brings. In trivalent americium, the usual kind, the orbital moment cancels the spin, so americium may really have no moment.", "r²SCAN puts the filled 5f levels of americium too high and the empty ones too low, so the real gap may be much wider than r²SCAN's, as it was by 1.5 to 2 eV in our tests of three dioxides.", "With spin–orbit coupling a gap in r²SCAN+rVV10 is usually too narrow, so it needn't be nearer the real one than the gap without.", "r²SCAN+rVV10 can choose the wrong magnetic order, or give one to a crystal that really has none."], "caution": "Some of these results are doubtful; see the notes after them.", "values": {"refractive_index_at_long_wavelengths": 2.13, "electronic_permittivity": 4.52, "refractive_index_at_589_nm": 2.35, "refractive_index_at_589_nm_by_polarisation": {"along a": 2.54, "along b": 2.24, "along c": 2.27}, "birefringence_at_long_wavelengths": 0.127, "birefringence_at_589_nm": 0.297, "abbe_number": null, "onset_of_direct_absorption_at_1_per_μm_eV": 1.72, "onset_above_band_gap_eV": 0.08, "onset_of_direct_absorption_at_10_per_μm_eV": 2.35, "direct_absorption_at_589_nm_per_μm": 3.0, "efficiency_of_an_ideal_solar_cell_0.5_μm_thick_by_direct_absorption_percent": 25.9}, "structure": {"cell": {"a": 4.37, "b": 13.938, "c": 11.09}, "sites": [["Tl", "4c", 0, 0.2496, 0.25], ["Am", "4a", 0, 0, 0], ["Br", "4c", 0, 0.9237, 0.25], ["Br", "8f", 0, 0.3584, 0.5551]], "relaxed_in": "r²SCAN+rVV10", "starting_structure": "a guess, made by putting other elements into another crystal's structure, with its cell estimated from like compounds, by learned potentials and a fit to DFT's volumes"}, "ground_state": {"method": "r²SCAN+rVV10", "program": "dft", "energy_above_hull_meV_per_atom": 40, "magnetic_order": "ferromagnetic", "kind_of_order_is_decided_in_this_method": false}, "notes_on_the_results": {"notes": ["Spin–orbit coupling takes much of r²SCAN+rVV10's gap, so this spectrum, which lacks it, may be far from the real one.", "Every transition is moved up by 1.18 eV, which makes the least direct gap 1.66 eV, as in HSE06. That is also its band gap, to within 0.02 eV.", "The transition across r²SCAN+rVV10's least direct gap, at the zone-boundary point k = (0, 1, 0), is weak: its Kane energy 2|p|²/m is 0.28 eV, as a mean over polarisations (0.77 along a, 0.02 along b and 0.04 along c). That is summed over the 4 transitions within about 0.03 eV of the lowest. No transition at that point up to 3.0 eV higher has a mean Kane energy of 1 eV.", "Some polarisation reaches 1 per μm at 1.68 eV, and at 2.32 eV all of them do, a spread of 0.64 eV. By axis, it is first reached at 1.68 eV along a, 1.99 eV along b and 2.32 eV along c.", "Up to 9 eV, the mean ε₂, smoothed by 0.1 eV, has peaks of 2.2 at 3.1 eV and 8.6 at 7.1 eV.", "Light of 589 nm lies above the direct gap, so the index there is the real part of a complex one, which we haven't tested and which can change fast with the wavelength. The mean index rises by 0.0151 from 656 to 486 nm, for an Abbe number of 89.4, which doesn't count, since the crystal absorbs at or near those wavelengths.", "Sunlight (AM1.5G) offers 24.5 mA/cm² above the band gap of 1.64 eV, of which a film 500 nm thick on a mirror, with no reflection at its front, absorbs 21.1. With only the radiative loss of a perfect absorber with that gap, a film's efficiency would be 25.9%. That is as uncertain as the absorption near the edge.", "The shift exceeds the gap that it corrects, so the strength of the absorption near the edge is uncertain. Where that absorption is strong, the index is uncertain too, even at long wavelengths. In a magnet one shift for all transitions is crude, and those within an ion's own shell, which colour many such crystals, are missing. With Tl and Am, spin–orbit coupling could lower the edge by anything from almost nothing to about 1.2 eV, and no value from this spectrum is corrected for that. If p, d or f levels of Tl and Am form a band edge, spin–orbit coupling mixes them, which can brighten a weak or forbidden transition, though not one that parity forbids, and can shrink the spread between polarisations. r²SCAN+rVV10 misplaces the f levels of Am, so the transitions from or to them are unreliable.", "The remaining notes are on the crystal's structure and ground state.", "The magnetic order is undecided, since the lowest states are too close to rank with confidence.", "The gap depends on the order: in r²SCAN+rVV10 and on the same k-points, another state, with opposed spins and no net moment, has a gap that is 0.14 eV wider."]}, "run_times": {"this_property": ["HSE06 single point with band energies (10 atoms, 24 k-points, bands at 3 k-points, spin-polarised): 3.5 min on 16 vCPUs (Intel Xeon).", "PBEsol+U single point (10 atoms, 12 k-points, spin-polarised): 13 s on 4 vCPUs (Intel Xeon).", "HSE06 single point (10 atoms, 24 k-points, spin-polarised): 1.8 min on 16 vCPUs (Intel Xeon).", "r²SCAN+rVV10 single point with independent-particle optics, 2 runs (10 atoms, 160 k-points, spin-polarised): 68 s (1 k-point for the optics, 38 empty bands) and 19 min (83 empty bands, k·p interpolation between the k-points) on 16 vCPUs (Intel Xeon).", "Together these used 6.8 vCPU-hours."]}}